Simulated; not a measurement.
{"formula": "La2Ti2SiO9", "space_group": "C2/m", "property": "effective masses", "method": {"name": "r²SCAN without spin–orbit coupling or phonons, as the bare bands' conductivity masses, averaged over each edge's carriers at 300 K", "program": "The DFT code and BoltzTraP2 26.3.1", "known_error": "We have no test on bands as narrow as its holes', whose masses depend strongly on the functional, and whose real carriers often hop as small polarons, while in our tests the electrons' masses of 12 semiconductors were 8% off HSE06's."}, "notes": ["A carrier's mass is the harmonic mean over directions.", "The distance to the next band is the least at one k-point, among the states within 0.1 eV of the edge.", "Values are capped at 50 mₑ. A heavier mass is only rough, and the interpolation's noise can make it far too light.", "Coordinates of k are in the reciprocal axes of the conventional cell.", "The remaining notes are on the crystal's structure and ground state.", "In a wide-gap oxide of Ti, V, Nb, Ta, Mo or W, the gap in r²SCAN is typically 0 to 15% below the measured edge of absorption, by our tests."], "caution": "Some of these results are doubtful; see the notes after them.", "values": {"electron_mass_mₑ": 2.5, "electron_masses_by_direction_mₑ": {"along b": 0.84, "at 32° from the normal to the bc plane": "over 50", "at 32° from c": "over 50"}, "electron_density_of_states_mass_mₑ": 7.6, "effective_density_of_conduction_states_at_300_K_per_cm3": 5.2e+20, "conduction_bottom_at": "near k = (0.25, 0, −0.25)", "distance_to_the_next_conduction_band_eV": 0.27, "hole_mass_mₑ": 4.2, "hole_masses_by_direction_mₑ": {"along b": 1.8, "at 2° from a": 7.2, "at 2° from the normal to the ab plane": 46}, "hole_density_of_states_mass_mₑ": 6.1, "effective_density_of_valence_states_at_300_K_per_cm3": 3.8e+20, "valence_top_at": "zone-boundary point k = (1, 0, 0)", "distance_to_the_next_valence_band_eV": 0.0}, "structure": {"cell": {"a": 17.025, "b": 5.744, "c": 7.66, "beta": 111.09}, "sites": [["La", "4i", 0.1057, 0, 0.6947], ["La", "4i", 0.2114, 0, 0.3042], ["Ti", "4g", 0, 0.2412, 0], ["Ti", "4i", 0.4187, 0, 0.5523], ["Si", "4i", 0.3382, 0, 0.0208], ["O", "4h", 0, 0.2783, 0.5], ["O", "4i", 0.0242, 0, 0.1779], ["O", "4i", 0.2451, 0, 0.8695], ["O", "4i", 0.3463, 0, 0.2368], ["O", "4i", 0.4726, 0, 0.814], ["O", "8j", 0.1169, 0.2576, 0.0126], ["O", "8j", 0.1605, 0.2604, 0.4819]], "relaxed_in": "r²SCAN", "starting_structure": "a measured one from the Crystallography Open Database"}, "ground_state": {"method": "r²SCAN", "program": "dft", "energy_above_hull_meV_per_atom": 0, "magnetic_order": "none"}, "notes_on_the_results": {"notes": ["Electrons, whose edge lies at a point near k = (0.25, 0, −0.25): 0.84 mₑ along b, 120 at 32° from the normal to the bc plane and 540 at 32° from c, with a harmonic mean of 2.51. Their density-of-states mass, with all bands and valleys, is 7.59 mₑ. At the edge's own wavevector, the next band lies 0.37 eV higher. Among the states within 0.1 eV of the edge, that vertical distance falls to about 0.27 eV.", "HSE06 puts the conduction bottom at Γ, so the electrons' masses may differ from these."]}, "run_times": {"this_property": ["r²SCAN single point with band energies, 5 runs (28 atoms, 36 k-points): from 25 s (bands at 50 k-points) to 61 s (bands at 320 k-points) on 16 vCPUs, summing to 3.1 min.", "r²SCAN single point with band energies (28 atoms, 36 k-points, bands at 1 k-point): 16 s on 4 vCPUs (AMD EPYC).", "BoltzTraP2, band interpolation and Boltzmann transport (28 atoms, 11 bands, 550 irreducible k-points): 10 s on 4 vCPUs (AMD EPYC).", "Together these used 52 vCPU-minutes."]}}